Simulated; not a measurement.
{"formula": "Fe6NiRh", "space_group": "Cmmm", "property": "plasma frequency and Fermi velocity", "method": {"name": "r²SCAN", "program": "The DFT code and BoltzTraP2 26.3.1", "known_error": "In our tests on 28 metals, its plasma frequencies missed the measured ones by 13% in the median and were mostly too high, most of all in the magnets Fe and FeSn, at 1.7 and 2.6 times the measured."}, "notes": ["BoltzTraP2 interpolated the bands from 2389 irreducible k-points. The sums over the Fermi surface are at 300 K, without spin–orbit coupling. The plasma frequency is Drude's, unscreened. All electrons are taken to have one mean free path λ, which isn't calculated. Correlations that make electrons heavier are left out.", "These are the figures of the magnetic order that is given, and can change much with that order.", "The remaining notes are on the crystal's structure and ground state.", "r²SCAN puts the magnetic metals Cr, Fe and Co too low in energy beside many of their compounds, so one that has been made can seem unstable, most of all where that element is among its competing phases.", "r²SCAN can give a metal moments that are too large, or that the real one lacks, and can choose the wrong order."], "caution": "The crystal's structure or ground state is in some doubt; see the notes after the results.", "structure": {"cell": {"a": 5.74, "b": 8.237, "c": 4.107}, "sites": [["Fe", "4e", 0.25, 0.25, 0], ["Fe", "4h", 0.2449, 0, 0.5], ["Fe", "4j", 0, 0.2484, 0.5], ["Ni", "2a", 0, 0, 0], ["Rh", "2b", 0.5, 0, 0]], "relaxed_in": "r²SCAN", "starting_structure": "a calculated one from the Alexandria database"}, "values": {"plasma_frequency_eV": 5.49, "rms_fermi_velocity_1e5_m_per_s": 5.89, "resistivity_times_mean_free_path_1e-16_ohm_m2": 13.1, "lowest_plasma_frequency_eV": 5.34, "highest_plasma_frequency_eV": 5.68, "resistivity_times_mean_free_path_along_best_axis_1e-16_ohm_m2": 11.3, "resistivity_times_mean_free_path_along_worst_axis_1e-16_ohm_m2": 14.3, "spin_polarisation_of_current_percent": 86}, "ground_state": {"method": "r²SCAN", "program": "dft", "energy_above_hull_meV_per_atom": 26, "magnetic_order": "ferromagnetic"}, "notes_on_the_results": {"notes": ["The plasma frequency is 5.68 eV along a, 5.45 along c and 5.34 along b, with a root mean square of 5.49.", "The resistivity times λ is 11.3 × 10⁻¹⁶ Ω m² along a, 14.2 along c and 14.3 along b, with a harmonic mean of 13.1.", "The mean plasma frequency is 5.30 eV for the majority spin and 1.43 eV for the minority spin, which add in squares. In these sums the two spins have 0.14 and 0.27 states per eV and atom, with root-mean-square velocities of 9.72 and 1.89 × 10⁵ m/s. With one relaxation time, the current's spin polarisation is 86%, in favour of the majority spin.", "The remaining notes are on the crystal's structure and ground state.", "The ground state leaves out spin–orbit coupling, which is strong on Rh, and can change or remove the moments, and with them the order and any gap."]}, "run_times": {"this_property": ["r²SCAN single point with band energies, 13 runs (8 atoms, 864 k-points, spin-polarised): from 17 s (bands at 398 k-points) to 30 s (bands at 320 k-points) on 16 vCPUs (AMD EPYC), summing to 4.9 min.", "BoltzTraP2, band interpolation and Boltzmann transport, 4 runs (8 atoms, 16 bands): from 27 s (137 irreducible k-points) to 62 s (2,389 irreducible k-points) on 4 vCPUs (AMD EPYC), summing to 2.5 min.", "Together these used 89 vCPU-minutes."]}}